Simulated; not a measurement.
{"formula": "C11H12F3NO2", "space_group": "P2_1", "property": "orbital make-up of the electronic states", "method": {"name": "r²SCAN+rVV10, with Löwdin's projections of the states", "program": "our DFT code", "known_error": "In our tests on 61 crystals, our DFT code and VASP agreed within 0.05 eV on a centre and 1 point on a share nine times in ten, but another choice of orbitals often changes a share by 10 to 60% of itself, and typically moves a centre by 0.1 eV, or by 0.3 for an early metal's d and 0.7 for a metal's p."}, "notes": ["Our DFT code projects the states on free atoms' orbitals, made orthogonal by Löwdin's method, and our own script averages over energy, so counts and shares are approximate.", "A shell's centre is the mean energy of the middle 80% of its filled states, over all its element's atoms, and its marks are the means around their 10% and 90% points. Its count includes its share of the bonds, so a formally empty shell has one too.", "Energies are from the valence-band top, and states are counted down to −12 eV. A shell may have gaps between its marks, so its centre is a mean and needn't be a level. Weight in a distant band can pull a mark far out, and the centre too.", "The shares of the highest filled and the lowest empty state are means over any states that are degenerate with them. Those within 0.3 eV can differ, since a flatter band nearby can outweigh that state.", "The rest of the states lies in shells that aren't named, such as most elements' outer s, or in no orbital, as between the atoms.", "The remaining notes are on the crystal's structure and ground state.", "In a crystal of molecules, the gap in r²SCAN+rVV10 was typically 35 to 45% narrower than by G₀W₀ in our tests."], "caution": "Some of these results are doubtful; see the notes after them.", "structure": {"cell": {"a": 7.817, "b": 5.023, "c": 13.684, "beta": 98.95}, "sites": [["C", "2a", 0.0184, 0, 0.3243], ["C", "2a", 0.0308, 0.7065, 0.6177], ["C", "2a", 0.0767, 0.4584, 0.7696], ["C", "2a", 0.178, 0.8394, 0.3587], ["C", "2a", 0.169, 0.8718, 0.6537], ["C", "2a", 0.2141, 0.6245, 0.8061], ["C", "2a", 0.265, 0.1354, 0.0493], ["C", "2a", 0.2594, 0.8336, 0.7486], ["C", "2a", 0.2948, 0.1803, 0.1621], ["C", "2a", 0.3378, 0.9639, 0.3238], ["C", "2a", 0.5044, 0.8174, 0.3652], ["H", "2a", 0.0426, 0.2418, 0.4554], ["H", "2a", 0.0425, 0.294, 0.8143], ["H", "2a", 0.1635, 0.6359, 0.3303], ["H", "2a", 0.2039, 0.8291, 0.4394], ["H", "2a", 0.2036, 1.0339, 0.6082], ["H", "2a", 0.2854, 0.5911, 0.8794], ["H", "2a", 0.3059, 0.7784, 0.1829], ["H", "2a", 0.3488, 0.1725, 0.3464], ["H", "2a", 0.365, 0.9652, 0.7778], ["H", "2a", 0.3871, 0.4043, 0.6656], ["H", "2a", 0.4922, 0.608, 0.3435], ["H", "2a", 0.4778, 0.5093, 0.5092], ["O", "2a", 0.2971, 0.4101, 0.1927], ["O", "2a", 0.5367, 0.8243, 0.4704], ["N", "2a", 0.3185, 0.9604, 0.2163], ["F", "2a", 0.1214, 0.2609, 0.0076], ["F", "2a", 0.2497, 0.8773, 0.0245], ["F", "2a", 0.3987, 0.2358, 0.0102]], "relaxed_in": "r²SCAN+rVV10", "starting_structure": "a measured one from the Crystallography Open Database"}, "values": {"filled_shells": {"C 2p": {"electrons_per_atom": 2.7, "centre_eV": -4.75, "lower_mark_eV": -9.5, "upper_mark_eV": -0.8}, "H 1s": {"electrons_per_atom": 0.7, "centre_eV": -5.47, "lower_mark_eV": -10.2, "upper_mark_eV": -2.3}, "O 2p": {"electrons_per_atom": 4.7, "centre_eV": -3.64, "lower_mark_eV": -7.9, "upper_mark_eV": -1.1}, "N 2p": {"electrons_per_atom": 3.7, "centre_eV": -5.71, "lower_mark_eV": -10.2, "upper_mark_eV": -1.1}, "F 2p": {"electrons_per_atom": 5.1, "centre_eV": -6.14, "lower_mark_eV": -9.7, "upper_mark_eV": -4.4}}, "shares_within_0.3_eV_of_the_valence_band_top_percent": {"C 2p": 89, "O 2p": 6, "H 1s": 2, "N 2p": 2, "the rest": 1}, "shares_within_0.3_eV_of_the_conduction_band_bottom_percent": {"C 2p": 58, "O 2p": 16, "N 2p": 13, "F 2p": 4, "H 1s": 1, "the rest": 7}, "shares_of_the_highest_filled_state_percent": {"C 2p": 91, "O 2p": 5, "H 1s": 3, "the rest": 1}, "shares_of_the_lowest_empty_state_percent": {"C 2p": 51, "O 2p": 19, "N 2p": 15, "F 2p": 5, "H 1s": 2, "the rest": 9}}, "ground_state": {"method": "r²SCAN+rVV10", "program": "our DFT code", "energy_above_hull_meV_per_atom": 241, "magnetic_order": "none"}, "notes_on_the_results": {"notes": ["What a shell has below the lowest energy that is counted, as in the 2s bands of N, O and F, is left out, so its count can be short. That limit may run through a band here, so the marks and centres of H 1s and N 2p may depend on it.", "The remaining notes are on the crystal's structure and ground state.", "Its volume ends 10% smaller than in the measured structure from which it began. The calculation leaves out thermal and zero-point expansion."]}, "run_times": {"this_property": ["Our DFT code, r²SCAN+rVV10 single point with density of states (58 atoms, 60 k-points, 308-point k-mesh for the density of states): 2.8 min on 16 vCPUs (Intel Xeon)."]}}